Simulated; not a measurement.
{"formula": "Sr8Ag2N", "space_group": "C2/m", "property": "orbital make-up of the electronic states", "method": {"name": "r²SCAN+rVV10, with Löwdin's projections of the states", "program": "our DFT code", "known_error": "In our tests on 61 crystals, our DFT code and VASP agreed within 0.05 eV on a centre and 1 point on a share nine times in ten, but another choice of orbitals often changes a share by 10 to 60% of itself, and typically moves a centre by 0.1 eV, or by 0.3 for an early metal's d and 0.7 for a metal's p."}, "notes": ["Our DFT code projects the states on free atoms' orbitals, made orthogonal by Löwdin's method, and our own script averages over energy, so counts and shares are approximate."], "caution": "The crystal's structure or ground state is in some doubt; see the notes after the results.", "structure": {"cell": {"a": 14.301, "b": 7.539, "c": 8.116, "beta": 90.42}, "sites": [["Sr", "4i", 0.1869, 0, 0.9048], ["Sr", "4i", 0.3048, 0, 0.4063], ["Sr", "8j", 0.0365, 0.2358, 0.2185], ["Ag", "4i", 0.098, 0, 0.5373], ["N", "2a", 0, 0, 0]], "relaxed_in": "r²SCAN+rVV10", "starting_structure": "a calculated one from the Alexandria database"}, "values": {"filled_shells": null, "shares_at_the_fermi_level_percent": null}, "ground_state": {"method": "r²SCAN+rVV10", "program": "our DFT code", "energy_above_hull_meV_per_atom": 58, "magnetic_order": "ferromagnetic", "kind_of_order_is_decided_in_this_method": false}, "notes_on_the_results": {"notes": ["A run for this analysis departs from the ground state's: a moment differs by 0.70 μB. So one of the two isn't converged, or they are in different states. For that reason its figures, which follow, don't count as the crystal's values. Filled states per atom, of the shells that this analysis covers, with their centre, and in brackets their mean energies around the 10% and the 90% mark: Ag 4d, 9.9 electrons at −5.09 eV (−5.57 to −4.70); N 2p, 4.9 electrons at −2.33 eV (−2.75 to −1.21). Energies are from the Fermi level, and states are counted down to −12 eV. A shell may have gaps between its marks, and a little weight in a distant band can pull either one far out.", "A run for this analysis departs from the ground state's: a moment differs by 0.70 μB. So one of the two isn't converged, or they are in different states. For that reason its figures, which follow, don't count as the crystal's values. States at the Fermi level, per eV and per atom of each element: Sr 4d 0.552, Ag 4d 0.018 and N 2p 0.154. So the states there are 72% Sr 4d, 1% Ag 4d, 3% N 2p and 25% in other orbitals. The d shell of Sr is wide enough to take in part of its neighbours' states, so its share can be too high. All the states, of both spins, per eV and atom: 0.560 at the Fermi level. Below it they average 0.665 over 0.3 eV and 0.538 over 1.5 eV, and above it 1.047 and 1.035. Averaged over about 0.1 eV, the curve that gives those means has 0.890 at its own Fermi level, so the figures at the Fermi level depend much on how the states are smeared and sampled. Within 1.5 eV of the Fermi level, and averaged over about 0.1 eV, that density is highest (1.24) at +0.95 eV. It is lowest (0.36) at the lower end of that range.", "The remaining notes are on the crystal's structure and ground state.", "The magnetic order is undecided, since no order with opposed spins was tried. DFT often gives a metal weak moments that the real one lacks, so this one's may not be real."]}, "run_times": {"this_property": ["Our DFT code, r²SCAN+rVV10 single point with density of states, 4 runs (11 atoms, 800-point k-mesh for the density of states, spin-polarised): from 5.6 min (180 k-points) to 15 min (448 k-points) on 16 vCPUs (AMD EPYC), summing to 42 min.", "Of these, the runs added for the analysis of the shells (methods run: r²SCAN+rVV10) used 5.7 vCPU-hours.", "Of these, the runs added for the analysis of the Fermi level (methods run: r²SCAN+rVV10) used 5.6 vCPU-hours.", "A calculation may also rest on runs that weren't added for it."]}}